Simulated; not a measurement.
{"fragment": "CH3C(O)CHC(CH2)O", "formula": "C5H6O2", "face": "Al₃Sc(111)", "about": "Part of a network of reactions for the thermal atomic layer deposition of Al3Sc on itself. The slab was cut from the crystal at rev-vdW-DF2's lattice (a = 4.094 Å), and is 7.3 Å thick, with its lowest 50% of atoms held and Al and Sc outermost. In rev-vdW-DF2 it had the lowest surface energy of 9 endings of 5 low-index faces that aren't polar, each in its smallest cell, at chemical potentials midway between those of the film's equilibria with its two neighbouring solids. In rev-vdW-DF2's tests of this slab with Cl, CO and an adatom, a finer k-mesh than the energies' moved an energy of adsorption by up to 0.03 eV (2.3%), a wider cell (where the site was the same) by 0.04 eV (2.8%), and more held layers by 0.11 eV (7.6%), where the percentages are of those energies' mean size.", "method": "Plane-wave PAW DFT. rev-vdW-DF2 made the structures and vibrations, from starts that learned potentials proposed, and r²SCAN+rVV10, optB88-vdW and RPBE are single points on those structures. optB88-vdW is close kin to rev-vdW-DF2, so their agreement shows little, and RPBE has no dispersion, so it binds large fragments too weakly. A star marks what is adsorbed. Each fragment is alone in its cell on a clean face, where a film that grows is crowded and rough. Energies are electronic, with no zero-point energy unless they say so. The slab is Al48Sc16, with its lowest 32 atoms held, in a cell of 1.16 nm² by 25 Å, with a dipole correction. Its k-mesh is 2×2 shifted for structures and 3×3 shifted for energies, which are extrapolated from a Gaussian smearing of 0.2 eV. Each energy had a search for lower electronic states. rev-vdW-DF2's also tested for a magnet, and the other methods have spin only where it found one. Free molecules and solids were relaxed in rev-vdW-DF2 too, in cells and meshes of their own, and each method has one cutoff for them and the slab. Atoms count as bonded within 1.22 times the sum of their covalent radii plus 0.1 Å, and hollows of different stacking aren't told apart. Wavenumbers are with the slab held still, so by the reduced mass the stretch of a bond to one of its atoms is too low, by up to about half where that atom is much the lighter.", "search": "The learned potential PET-MAD relaxed 112 starts, which were made by docking it at random sites. It then tried 96 changes to the lowest. Another learned potential relaxed 144 more starts. DFT relaxed 5 of the proposed structures.", "known_errors": ["Against 9 binding energies of H, O and small molecules on Ru, Rh and Ir, derived from measurements, the mean absolute error was 0.33 eV (29% of the mean size) in rev-vdW-DF2, 0.49 (43%) in r²SCAN+rVV10, 0.33 (29%) in optB88-vdW and 0.29 (25%) in RPBE. In rev-vdW-DF2, all of them were too strong. RPBE's error is mostly that of NH₃ and two alkanes, which it binds too weakly or not at all. In rev-vdW-DF2, 7 differences between them of over 0.2 eV (0.61 on average) were 25% off, and 100% had the right sign. So rev-vdW-DF2 missed our pass mark (0.2 eV and 25%, with differences under 50% off and 85% right in sign). Trends between faces are barely tested. No measured case had a halogen, a precursor or a large ligand, or was on Mo or a compound.", "A random 75 early fragments were searched again, about three times as hard and from another seed. In rev-vdW-DF2 that found a state over 0.1 eV lower (3% of a mean formation energy) in 6 of them, by at most 0.8 eV. The larger ones among them had had about 50 to 65 starts on PET-MAD, where later ones have 112."], "first_starts_that_became_something_else_on_PET-MAD": {"CH3C(O)CHCCH2* + O*": 5, "CH3CCHCCH2* + 2 O*": 2}, "formation_energy_eV": {"reaction": "5 CH4(g) + 2 H2O(g) → CH3C(O)CHC(CH2)O* + 9 H2(g)", "rev-vdW-DF2": 3.27, "r²SCAN+rVV10": 3.87, "optB88-vdW": 2.97, "RPBE": 5.52, "range": "2.55 eV, 65% of their mean size (0.90 eV without RPBE)", "signs": "agree"}, "in_rev-vdW-DF2": {"bonded": "O to 2 Al and 1 Sc; O to 1 Al and 1 Sc", "bonds_to_the_slab_Å": {"O5–Al(s)": [1.98, 2.0], "O5–Sc(s)": [2.23], "O13–Al(s)": [1.92], "O13–Sc(s)": [2.16]}, "own_bonds_Å": {"C1–C4": 1.35, "C4–O5": 1.41, "C4–C6": 1.44, "C6–C8": 1.36, "C8–C9": 1.49, "C8–O13": 1.35}, "bader_charge_e": -1.85, "bader_charges_e": {"C1": -0.12, "C4": 0.39, "O5": -1.47, "C6": -0.01, "C8": 0.55, "C9": 0.02, "O13": -1.39}, "work_function_eV": {"clean": 4.43, "with_it": 3.7}, "d_band_centre_of_the_bonded_atoms_when_clean_eV": 1.95, "largest_move_of_a_slab_atom_Å": 0.25, "wavenumbers_cm-1": "39 70 103 139 152 177 200 214 285 313 428 433 510 521 620 655 675 762 792 855 911 963 1012 1016 1151 1232 1301 1359 1376 1415 1425 1556 1599 2916 2961 2977 3043 3107 3139", "poses_and_their_eV_above_it_on_the_structures_mesh": [["O to 2 Al and 1 Sc; O to 1 Al and 1 Sc", 0.0], ["O to 2 Al and 1 Sc; O to 1 Al and 1 Sc", 0.03], ["O to 1 Al and 1 Sc; O to 2 Al and 1 Sc", 0.06]], "structure_Å": "C1 0.00 0.00 2.77; H2 -0.04 -0.93 2.20; H3 0.49 -0.03 3.74; C4 -0.65 1.11 2.36; O5 -1.16 1.11 1.05; C6 -0.84 2.33 3.11; H7 -0.58 2.28 4.16; C8 -1.35 3.50 2.64; C9 -1.62 4.69 3.50; H10 -1.02 5.55 3.14; H11 -1.38 4.50 4.55; H12 -2.68 4.98 3.42; O13 -1.64 3.70 1.33; Sc(s) 0.51 0.14 -0.06; Al(s) -2.50 0.11 -0.06; Al(s) -0.88 2.69 -0.11; Sc(s) -2.38 5.15 -0.09"}, "run_times": ["a search for a fragment's poses with the learned potential PET-MAD (77 atoms): 587 s on 16 vCPUs (AMD EPYC).", "relaxations with a learned potential, and not DFT (77 atoms): 35 s on one shared H100.", "rev-vdW-DF2 relaxation of a slab, 6 runs (64 to 77 atoms): 17 to 269 s each on 16 vCPUs (AMD EPYC, Intel Xeon).", "rev-vdW-DF2 single point on a slab, with a search for lower electronic states, 3 runs (64 to 77 atoms): 14 to 155 s each on 16 vCPUs (AMD EPYC).", "r²SCAN+rVV10 single point on a slab, with a search for lower electronic states, 2 runs (64 to 77 atoms): 59 to 68 s each on 16 vCPUs (AMD EPYC).", "optB88-vdW single point on a slab, with a search for lower electronic states, 2 runs (64 to 77 atoms): 23 to 36 s each on 16 vCPUs (AMD EPYC).", "RPBE single point on a slab, with a search for lower electronic states, 2 runs (64 to 77 atoms): 12 to 28 s each on 16 vCPUs (AMD EPYC).", "rev-vdW-DF2 force constants of an adsorbate by finite differences in the DFT code, 3 runs (77 atoms): 321 to 373 s each on 16 vCPUs (AMD EPYC)."]}